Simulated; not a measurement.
{"material": "P-6m2 WN(10-10) on I4/mmm PbF₄(001)", "family": "metals on semiconductors and insulators", "design": {"substrate": "PbF4", "film": "WN", "fit": 1}, "method": "One abrupt interface between two stoichiometric slabs in vacuum, at 0 K, with the film strained to the substrate. Indices are on the axes of each space group's standard setting. Each crystal was relaxed beforehand in r²SCAN+rVV10 in VASP. The learned potential PET-MAD ranked its faces and endings, and with D3 chose the arrangement, and but for magnetic metals and some other magnets set the film's thinning and inner displacements and each slab's far face, which DFT holds as they are. r²SCAN+rVV10 in our DFT code (PAW, 480 eV, dipole correction) relaxed up to 6 Å on each side of the interface, and the same atoms of each slab alone, for up to three pairs of endings. The values are those of the pair with the highest work of separation less the cost of its two cuts, which is the potential's less what the bare slabs gain in DFT. Band edges are those of the unstrained bulk crystals in HSE06, plus any spin–orbit shift from r²SCAN in VASP, lined up by the atoms' potentials in each slab's middle, and followed to the interface along any field there.", "check_against_measurements": {"summary": "The barriers were compared with published measurements on 249 pairs, whatever face was measured and with a pair's two barriers related by its measured gap, and were 0.45 eV off for electrons and 0.53 for holes (root mean square), with the largest misses on wide gaps. Their differences between two substrates under one metal beat predicting none, though for electrons only narrowly without the gaps of over 5 eV, but those between two metals on one substrate didn't: they were 0.44 eV off against 0.38, though 70% of those measured at 0.2 eV or more had the right sign. The works were compared with those of 62 pairs, mostly from liquid drops on ceramics or glass and then raised by 28% (the median by which the solid metals' calculated surface energies exceed their liquids' measured surface tensions), and were 0.76 J/m² too high on average, most of all on nitrides, SiC and diamond, and their differences were worse than predicting none (1.04 against 0.54 J/m²). The dipole is unchecked. Where two metals' barriers were calculated to differ by 0.65 eV or more, the measured difference was typically a third of that, so a ranking of metals is the calculation's, and may not hold in real contacts. The 25 electron barriers that were calculated at 0.6 eV or less, with 1.5 eV or more for holes, were 0.5 eV too low on average. About a fifth of the library was added after this comparison: most of its magnets, ordered alloys and semimetals, every crystal of over 24 atoms, and those with Pr, Nd or a noble gas. Eleven electron barriers with those metals, seven of them Cr's, were then 0.77 eV off, or 0.43 without Cr on BN, which was 2.2 eV too low. Three more were stopped unfinished.", "properties": {"electron barrier": {"bar": "missed, with an error in a change of substrate of 0.63 eV, against a bar of 0.40 and 1.31 for predicting no change", "least_change_taken_as_resolved": "0.65 eV"}, "hole barrier": {"bar": "missed, with an error in a change of substrate of 0.80 eV, against a bar of 0.40 and 1.71 for predicting no change", "least_change_taken_as_resolved": "0.8 eV"}}, "failed": {"a barrier's change between two metals on one substrate": "an error of 0.44 eV, against a bar of 0.40 and 0.38 for predicting no change", "work of separation": "an error in a change of 1.04 J/m², against a bar of 0.45 and 0.54 for predicting no change"}}, "known_limit": "Against measurements of liquid metals on crystals with a gap, this method's works of separation did worse than predicting no change. They are those of ideal, clean faces, and can be many times the measured ones, above all on diamond, SiC and nitrides. Our DFT code often warns that a k-mesh, which is shifted off Γ, lacks the crystal's symmetry. For 107 bulk crystals with that warning, the HSE06 gaps were within 0.1 eV of VASP's. Its effect on the slabs is untested.", "warnings": ["Nothing tests how far the two crystals would react in time, or whether this interface could be grown. Other faces, endings or oxygen contents can give very different values."], "caution": "Some of these results are doubtful; see the notes after them.", "substrate": {"formula": "PbF4", "space_group": "I4/mmm", "lattice_lengths_A": [4.281, 4.281, 7.691], "face": "(001)", "cells_in_the_ending": 1, "outer_planes_before_relaxing": "F, PbF₂ at 2.0 Å", "on_the_relaxed_bare_face": "each element's outermost atom lies at a depth of 0.0 Å for F and 2.0 Å for Pb", "hse06_gap_eV": 3.76, "r2scan_rvv10_gap_without_spin_orbit_coupling_eV": 2.58, "spin_orbit_coupling_included": true, "bare_ionisation_energy_eV": 12.17, "bare_electron_affinity_eV": 8.41}, "film": {"formula": "WN", "space_group": "P-6m2", "lattice_lengths_A": [2.845, 2.845, 2.888], "face": "(10-10)", "cells_in_the_ending": 1, "outer_planes_before_relaxing": "N, W at 0.8 Å, N at 2.5 Å", "on_the_relaxed_bare_face": "each element's outermost atom lies at a depth of 0.0 Å for N and 0.7 Å for W", "note": "The lattice lengths are the unstrained crystal's, and the bare levels the strained film's.", "bare_work_function_eV": 5.04}, "fit": "9 cells of WN(10-10) on 4 of PbF₄(001), with [0001] along [100], in 73.3 Å² and 190 atoms; the film is strained by +0.3% and −1.2% in the plane and +0.6% along its normal", "values": {"electron_barrier_eV": -0.04, "hole_barrier_eV": 3.8, "work_of_separation_J_per_m2": 2.15, "shortest_distance_across_A": 1.82, "interface_dipole_eV": -3.32}, "standard_errors": {"electron_barrier_eV": 0.2, "hole_barrier_eV": 0.2, "interface_dipole_eV": 0.2}, "definitions": {"electron_barrier_eV": "The substrate's conduction edge less the Fermi level.", "hole_barrier_eV": "The Fermi level less the substrate's valence edge.", "work_of_separation_J_per_m2": "The energy to part the interface into two relaxed slabs, with the film still strained.", "shortest_distance_across_A": "The shortest distance between an atom of the substrate and one of the film.", "interface_dipole_eV": "How far joining raises the film's levels against the substrate's, from where a common vacuum level puts them.", "standard_errors": "Rough allowances for tied endings, a field in a slab, charge in r²SCAN's bands or a semimetal's gap on the k-mesh. They aren't statistical, and leave out the method's own error."}, "search": ["the learned potential PET-MAD, with D3's dispersion, relaxed 32 placings, and has a work of separation of 1.76 J/m² for this one", "PbF₄ ends, before relaxing and in one cell of its face, in F, PbF₂ at 2.0 Å", "WN ends, before relaxing and in one cell of its face, in N, W at 0.8 Å, N at 2.5 Å"], "other_endings": [], "bonding": "shortest distance across 1.82 Å (W–F, the film's atom first); contacts within 1.17 times their covalent radii and 0.7 Å of both atoms' shortest: W–F 6.8 per nm² at 1.82–1.97 Å", "structure": {"cell_A": [[8.561, 0.0, 0.0], [0.0, 8.561, 0.0], [0.0, 0.0, 46.08]], "symbols": "F Pb F F F F Pb F F F F Pb F F F F Pb F F F F Pb F F F F Pb F F F F Pb F F F F Pb F F F F Pb F F F F Pb F F F F Pb F F F F Pb F F F F Pb F F F F Pb F F F F Pb F F F F Pb F F F F Pb F F F F Pb F F F F Pb F F F F Pb F F F W N W N W N W N W N W N W N W N W N W N W N W N W N W N W N W N W N W N W N W N W N W N W N W N W N W N W N W N W N W N W N W N W N W N W N W N W N W N W N W N W N W N W N W N W N", "substrate_atoms": 100, "positions_from_the_learned_potential_A": [[8.55, 0.0, 7.1], [8.56, 0.0, 9.05], [8.55, 2.14, 9.01], [2.14, 8.56, 9.01], [2.14, 2.14, 11.07], [4.28, 4.29, 11.02], [2.14, 2.14, 13.05], [2.14, 0.0, 13.05], [0.0, 2.14, 13.05], [0.0, 0.0, 14.91], [2.14, 2.14, 15.03], [0.0, 0.0, 16.89], [0.0, 2.14, 16.89], [2.14, 0.0, 16.89], [2.14, 2.14, 18.76], [4.28, 4.28, 18.87], [2.14, 2.14, 20.74], [2.14, 0.0, 20.74], [0.0, 2.14, 20.74], [0.24, 0.15, 22.93], [2.05, 2.25, 22.75], [0.6, 7.32, 24.34], [0.99, 1.32, 26.51], [2.39, 8.04, 25.0], [3.98, 4.18, 26.99], [8.55, 4.28, 7.1], [8.56, 4.28, 9.05], [8.55, 6.42, 9.01], [2.14, 4.28, 9.01], [2.14, 6.42, 11.07], [4.28, 0.0, 11.02], [2.14, 6.42, 13.05], [2.14, 4.28, 13.05], [0.0, 6.42, 13.05], [0.0, 4.28, 14.91], [2.14, 6.42, 15.03], [0.0, 4.28, 16.89], [0.0, 6.42, 16.89], [2.14, 4.28, 16.89], [2.14, 6.42, 18.76], [4.28, 8.56, 18.87], [2.14, 6.42, 20.74], [2.14, 4.28, 20.74], [0.0, 6.42, 20.74], [8.46, 4.37, 22.46], [1.95, 6.4, 22.83], [0.07, 3.18, 24.13], [8.54, 5.49, 24.99], [2.3, 4.14, 24.73], [3.97, 7.05, 26.95], [4.27, 0.0, 7.1], [4.28, 0.0, 9.05], [4.27, 2.14, 9.01], [6.42, 8.56, 9.01], [6.42, 2.14, 11.07], [0.0, 4.29, 11.02], [6.42, 2.14, 13.05], [6.42, 0.0, 13.05], [4.28, 2.14, 13.05], [4.28, 0.0, 14.91], [6.42, 2.14, 15.03], [4.28, 0.0, 16.89], [4.28, 2.14, 16.89], [6.42, 0.0, 16.89], [6.42, 2.14, 18.76], [8.56, 4.28, 18.87], [6.42, 2.14, 20.74], [6.42, 0.0, 20.74], [4.28, 2.14, 20.74], [4.07, 8.41, 22.52], [6.48, 2.03, 22.77], [4.96, 8.23, 24.36], [4.08, 1.89, 25.13], [7.55, 8.1, 25.37], [1.04, 4.14, 27.07], [4.27, 4.28, 7.1], [4.28, 4.28, 9.05], [4.27, 6.42, 9.01], [6.42, 4.28, 9.01], [6.42, 6.42, 11.07], [0.0, 0.0, 11.02], [6.42, 6.42, 13.05], [6.42, 4.28, 13.05], [4.28, 6.42, 13.05], [4.28, 4.28, 14.91], [6.42, 6.42, 15.03], [4.28, 4.28, 16.89], [4.28, 6.42, 16.89], [6.42, 4.28, 16.89], [6.42, 6.42, 18.76], [8.56, 8.56, 18.87], [6.42, 6.42, 20.74], [6.42, 4.28, 20.74], [4.28, 6.42, 20.74], [4.4, 4.06, 22.59], [6.56, 6.65, 22.76], [4.34, 3.87, 24.58], [4.6, 5.91, 24.78], [6.3, 3.63, 25.16], [1.03, 7.04, 27.07], [3.92, 7.04, 38.98], [5.35, 5.61, 38.26], [3.93, 5.61, 36.61], [5.35, 4.19, 35.76], [3.92, 7.04, 34.12], [5.35, 5.61, 33.29], [3.9, 5.6, 31.63], [5.31, 4.18, 30.85], [3.91, 7.05, 28.79], [5.45, 5.6, 28.53], [6.78, 7.04, 38.98], [8.21, 5.61, 38.26], [6.78, 5.61, 36.61], [8.2, 4.19, 35.76], [6.77, 7.04, 34.12], [8.2, 5.61, 33.29], [6.78, 5.61, 31.65], [8.25, 4.17, 30.83], [6.76, 7.04, 29.19], [8.1, 5.61, 28.55], [1.07, 7.04, 38.98], [2.5, 5.61, 38.26], [1.08, 5.61, 36.61], [2.5, 4.19, 35.76], [1.07, 7.04, 34.12], [2.49, 5.61, 33.29], [1.08, 5.61, 31.61], [2.48, 4.17, 30.8], [1.06, 7.04, 28.98], [2.49, 5.6, 28.55], [3.92, 4.18, 38.98], [5.35, 2.76, 38.26], [3.93, 2.76, 36.61], [5.35, 1.33, 35.76], [3.92, 4.18, 34.12], [5.35, 2.76, 33.29], [3.92, 2.75, 31.66], [5.34, 1.32, 30.93], [3.92, 4.15, 28.91], [5.38, 2.68, 28.55], [6.78, 4.18, 38.98], [8.21, 2.76, 38.26], [6.78, 2.76, 36.61], [8.2, 1.33, 35.76], [6.77, 4.18, 34.12], [8.2, 2.76, 33.29], [6.78, 2.77, 31.67], [8.15, 1.33, 30.92], [6.76, 4.17, 29.18], [8.06, 2.73, 28.46], [1.07, 4.18, 38.98], [2.5, 2.76, 38.26], [1.08, 2.76, 36.61], [2.5, 1.33, 35.76], [1.07, 4.18, 34.12], [2.49, 2.76, 33.29], [1.08, 2.76, 31.64], [2.56, 1.32, 30.93], [1.06, 4.17, 28.94], [2.53, 2.66, 28.49], [3.92, 1.33, 38.98], [5.35, 8.47, 38.26], [3.93, 8.47, 36.61], [5.35, 7.04, 35.76], [3.92, 1.33, 34.12], [5.35, 8.46, 33.29], [3.92, 8.46, 31.66], [5.35, 7.03, 30.86], [3.91, 1.32, 29.26], [5.4, 8.53, 28.54], [6.78, 1.33, 38.98], [8.21, 8.47, 38.26], [6.78, 8.47, 36.61], [8.2, 7.04, 35.76], [6.77, 1.33, 34.12], [8.2, 8.46, 33.29], [6.78, 8.45, 31.68], [8.25, 7.04, 30.84], [6.78, 1.32, 29.24], [8.08, 8.48, 28.47], [1.07, 1.33, 38.98], [2.5, 8.47, 38.26], [1.08, 8.47, 36.61], [2.5, 7.04, 35.76], [1.07, 1.33, 34.12], [2.49, 8.46, 33.29], [1.07, 8.45, 31.64], [2.45, 7.05, 30.81], [1.02, 1.32, 28.33], [2.52, 8.55, 28.47]], "relaxed_positions_A": [[8.55, 0.0, 7.1], [8.56, 0.0, 9.05], [8.55, 2.14, 9.01], [2.14, 8.56, 9.01], [2.14, 2.14, 11.07], [4.28, 4.29, 11.02], [2.14, 2.14, 13.05], [2.14, 0.0, 13.05], [0.0, 2.14, 13.05], [0.0, 0.0, 14.91], [2.14, 2.14, 15.03], [0.0, 0.0, 16.89], [0.0, 2.14, 16.89], [2.14, 0.0, 16.89], [2.14, 2.14, 18.76], [4.28, 4.28, 18.87], [2.14, 2.14, 20.74], [2.14, 0.0, 20.74], [0.0, 2.14, 20.74], [0.18, -0.16, 22.63], [1.87, 2.32, 22.77], [0.17, 6.94, 24.01], [0.99, 1.33, 26.29], [1.93, 7.76, 24.85], [3.91, 4.15, 26.99], [8.55, 4.28, 7.1], [8.56, 4.28, 9.05], [8.55, 6.42, 9.01], [2.14, 4.28, 9.01], [2.14, 6.42, 11.07], [4.28, 0.0, 11.02], [2.14, 6.42, 13.05], [2.14, 4.28, 13.05], [0.0, 6.42, 13.05], [0.0, 4.28, 14.91], [2.14, 6.42, 15.03], [0.0, 4.28, 16.89], [0.0, 6.42, 16.89], [2.14, 4.28, 16.89], [2.14, 6.42, 18.76], [4.28, 8.56, 18.87], [2.14, 6.42, 20.74], [2.14, 4.28, 20.74], [0.0, 6.42, 20.74], [8.56, 5.02, 22.9], [2.16, 6.38, 22.79], [-0.01, 3.24, 24.27], [8.27, 5.43, 25.35], [2.19, 4.23, 24.73], [3.87, 6.99, 27.04], [4.27, 0.0, 7.1], [4.28, 0.0, 9.05], [4.27, 2.14, 9.01], [6.42, 8.56, 9.01], [6.42, 2.14, 11.07], [0.0, 4.29, 11.02], [6.42, 2.14, 13.05], [6.42, 0.0, 13.05], [4.28, 2.14, 13.05], [4.28, 0.0, 14.91], [6.42, 2.14, 15.03], [4.28, 0.0, 16.89], [4.28, 2.14, 16.89], [6.42, 0.0, 16.89], [6.42, 2.14, 18.76], [8.56, 4.28, 18.87], [6.42, 2.14, 20.74], [6.42, 0.0, 20.74], [4.28, 2.14, 20.74], [4.15, 8.67, 22.52], [6.71, 2.24, 22.77], [4.4, 8.16, 24.54], [3.76, 1.89, 25.31], [7.38, 8.07, 25.1], [1.03, 4.07, 27.12], [4.27, 4.28, 7.1], [4.28, 4.28, 9.05], [4.27, 6.42, 9.01], [6.42, 4.28, 9.01], [6.42, 6.42, 11.07], [0.0, 0.0, 11.02], [6.42, 6.42, 13.05], [6.42, 4.28, 13.05], [4.28, 6.42, 13.05], [4.28, 4.28, 14.91], [6.42, 6.42, 15.03], [4.28, 4.28, 16.89], [4.28, 6.42, 16.89], [6.42, 4.28, 16.89], [6.42, 6.42, 18.76], [8.56, 8.56, 18.87], [6.42, 6.42, 20.74], [6.42, 4.28, 20.74], [4.28, 6.42, 20.74], [4.41, 3.86, 22.68], [6.53, 6.65, 22.81], [4.22, 3.8, 24.68], [4.67, 5.8, 24.78], [6.17, 3.4, 25.28], [1.03, 7.01, 27.13], [3.92, 6.98, 38.98], [5.35, 5.56, 38.26], [3.93, 5.56, 36.6], [5.35, 4.13, 35.75], [3.92, 6.99, 34.11], [5.34, 5.56, 33.29], [3.86, 5.56, 31.59], [5.26, 4.13, 30.83], [3.9, 7.01, 28.93], [5.43, 5.56, 28.55], [6.77, 6.98, 38.98], [8.2, 5.56, 38.26], [6.78, 5.56, 36.6], [8.2, 4.13, 35.75], [6.77, 6.99, 34.11], [8.2, 5.56, 33.29], [6.74, 5.56, 31.58], [8.27, 4.12, 30.82], [6.75, 6.99, 29.2], [8.05, 5.56, 28.55], [1.07, 6.98, 38.98], [2.5, 5.56, 38.26], [1.07, 5.56, 36.6], [2.49, 4.13, 35.75], [1.06, 6.99, 34.11], [2.49, 5.56, 33.29], [1.06, 5.56, 31.63], [2.45, 4.11, 30.79], [1.05, 6.96, 29.02], [2.49, 5.54, 28.62], [3.92, 4.13, 38.98], [5.35, 2.7, 38.26], [3.93, 2.7, 36.6], [5.35, 1.28, 35.75], [3.92, 4.13, 34.11], [5.34, 2.7, 33.29], [3.91, 2.71, 31.66], [5.36, 1.28, 30.92], [3.91, 4.12, 28.96], [5.38, 2.66, 28.52], [6.77, 4.13, 38.98], [8.2, 2.7, 38.26], [6.78, 2.7, 36.6], [8.2, 1.28, 35.75], [6.77, 4.13, 34.11], [8.2, 2.7, 33.29], [6.78, 2.73, 31.67], [8.12, 1.28, 30.92], [6.75, 4.13, 29.2], [8.1, 2.64, 28.5], [1.07, 4.13, 38.98], [2.5, 2.7, 38.26], [1.07, 2.7, 36.6], [2.49, 1.28, 35.75], [1.06, 4.13, 34.11], [2.49, 2.7, 33.29], [1.08, 2.71, 31.64], [2.58, 1.28, 30.91], [1.05, 4.14, 29.02], [2.49, 2.58, 28.53], [3.92, 1.28, 38.98], [5.35, 8.41, 38.26], [3.93, 8.41, 36.6], [5.35, 6.99, 35.75], [3.92, 1.28, 34.11], [5.34, 8.41, 33.29], [3.9, 8.4, 31.66], [5.27, 6.99, 30.84], [3.92, 1.28, 29.26], [5.39, 8.46, 28.52], [6.77, 1.28, 38.98], [8.2, 8.41, 38.26], [6.78, 8.41, 36.6], [8.2, 6.99, 35.75], [6.77, 1.28, 34.11], [8.2, 8.41, 33.29], [6.78, 8.38, 31.67], [8.26, 6.99, 30.82], [6.75, 1.28, 29.25], [8.13, 8.48, 28.51], [1.07, 1.28, 38.98], [2.5, 8.41, 38.26], [1.07, 8.41, 36.6], [2.49, 6.99, 35.75], [1.06, 1.28, 34.11], [2.49, 8.41, 33.29], [1.08, 8.4, 31.64], [2.45, 7.0, 30.79], [0.99, 1.29, 28.11], [2.46, 8.55, 28.54]], "largest_force_eV_per_A": 0.072}, "notes_on_the_results": {"warnings": ["The Fermi level has reached r²SCAN's own conduction band, whose carriers hold it back, so the barriers are less sure. The edges are read just behind the relaxed atoms.", "A negative barrier's size isn't reliable, since the edges were corrected after the charge had settled, and the k-mesh misses the band's extremum. It means that there is little or no barrier, and that the other is about the gap.", "The joined cell has rearranged, moving an atom of F in PbF₄ by 2.1 Å, and another search could end elsewhere.", "The crystals have begun to react or mix, and the values include that. These atoms have lost at least half of their shortest bonds to their own crystal, and are bonded to the other: 4 F of PbF₄ (from Pb to W).", "The calculated cell of PbF₄ differs in shape from its measured one by over 5%, so the fit and the strains may not be the real crystal's."]}, "run_times": ["structure search with the learned potential PET-MAD and D3 (190 atoms): 581 s on 16 vCPUs (Intel Xeon).", "r²SCAN+rVV10 potentials and edges of a bulk crystal in our DFT code (5 atoms): 5 s on 16 vCPUs (AMD EPYC).", "HSE06 band edges of a bulk crystal in our DFT code (5 atoms): 6 s on 16 vCPUs (AMD EPYC).", "r²SCAN+rVV10 relaxation of a slab in our DFT code, 3 runs (90 to 190 atoms): 59 to 498 s each on 16 vCPUs (AMD EPYC).", "r²SCAN+rVV10 single point of a slab in our DFT code (190 atoms): 445 s on 60 vCPUs (AMD EPYC).", "r²SCAN+rVV10 single point of a slab in our DFT code, 2 runs (90 to 100 atoms): 63 to 84 s each on 16 vCPUs (AMD EPYC)."]}